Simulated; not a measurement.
{"material": "amorphous Si₃₇Te₄₀Se₂₃", "nominal_atomic_percent": {"Se": 23.0, "Si": 37.0, "Te": 40.0}, "how_its_cells_were_made": "A learned potential (a NEP) cooled 6 melts of about 100 atoms (starting temperature 1200 K) at 0.7 K/ps, under 0.3 GPa, and another, PET-MAD, annealed them. VASP, in r²SCAN+rVV10 without spin, then relaxed each glass's atoms and volume at 0 K. The melts were cooled under a load, which was chosen to bring six trial glasses near their measured densities. So fast a quench leaves more disorder than a real glass has, and the composition may really crystallise or unmix.", "cell": "Number 5 of 6. One cell's values scatter about the glass's.", "atoms_in_the_cell": {"Se": 23, "Si": 37, "Te": 40}, "structure": {"method": "A learned potential's quench, last relaxed in r²SCAN+rVV10 by our DFT code.", "cubic_cell_side_angstrom": 14.927, "positions_angstrom": {"Se": [[1.22, 10.0, 1.76], [14.52, 9.32, 4.99], [12.85, 1.45, 14.03], [8.71, 1.51, 1.25], [4.37, 8.4, 1.59], [14.79, 13.24, 0.48], [0.48, 12.86, 6.56], [12.79, 11.61, 2.98], [11.39, 11.33, 6.17], [10.92, 3.7, 6.35], [11.61, 4.15, 1.48], [4.79, 11.76, 0.33], [5.1, 4.94, 8.35], [9.42, 1.77, 12.48], [5.0, 10.21, 7.27], [5.66, 9.11, 13.16], [0.78, 3.47, 12.69], [1.29, 14.78, 3.51], [10.38, 8.68, 11.56], [6.49, 14.66, 13.64], [10.07, 13.62, 14.59], [11.59, 6.77, 13.87], [3.28, 4.81, 2.3]], "Si": [[1.64, 2.79, 14.72], [5.59, 8.31, 6.17], [4.96, 1.06, 8.68], [4.71, 6.55, 2.85], [10.34, 9.63, 7.27], [2.16, 13.58, 8.0], [10.12, 14.7, 1.82], [12.35, 2.29, 7.45], [1.32, 12.64, 4.45], [8.06, 9.11, 13.27], [8.55, 0.48, 14.13], [12.88, 2.27, 1.23], [13.5, 8.02, 13.76], [3.34, 4.43, 0.05], [6.42, 13.32, 0.61], [12.38, 10.04, 4.59], [13.53, 2.95, 9.39], [6.68, 5.82, 0.16], [1.47, 0.71, 8.86], [6.45, 6.75, 7.73], [2.22, 11.85, 9.63], [12.92, 5.2, 14.84], [7.69, 2.22, 11.02], [3.81, 12.84, 2.09], [1.24, 2.42, 7.28], [13.49, 3.53, 13.23], [0.21, 11.03, 14.92], [5.06, 7.44, 14.55], [8.48, 12.14, 0.85], [14.91, 10.97, 3.45], [12.36, 9.12, 10.41], [9.23, 8.37, 5.63], [4.76, 9.32, 9.35], [9.89, 10.81, 10.8], [5.2, 2.93, 7.22], [1.83, 13.98, 1.42], [9.26, 2.56, 7.48]], "Te": [[2.8, 0.57, 14.56], [4.43, 14.1, 7.02], [5.56, 14.6, 2.6], [3.69, 7.05, 5.08], [12.21, 4.16, 11.15], [3.19, 6.27, 13.29], [8.19, 11.86, 12.29], [8.68, 9.69, 0.84], [12.79, 10.33, 14.42], [11.05, 7.99, 3.93], [9.24, 12.82, 3.2], [14.19, 0.56, 10.07], [14.4, 8.0, 11.4], [7.18, 9.29, 4.47], [8.6, 6.11, 6.61], [10.64, 0.52, 8.11], [1.97, 10.63, 13.18], [5.73, 3.39, 14.63], [8.4, 6.3, 13.49], [14.82, 6.7, 0.57], [0.91, 12.66, 11.63], [3.25, 1.39, 10.49], [12.08, 8.01, 8.15], [2.71, 7.92, 9.52], [3.59, 11.56, 4.27], [7.27, 2.28, 5.86], [5.8, 3.74, 11.85], [3.16, 2.84, 5.66], [12.27, 0.47, 2.86], [4.54, 11.49, 10.61], [14.21, 1.79, 5.79], [8.6, 10.79, 8.63], [6.53, 7.69, 10.09], [8.71, 3.98, 9.52], [7.07, 0.14, 9.75], [7.09, 5.68, 2.65], [0.27, 3.08, 1.89], [12.24, 11.66, 10.4], [1.24, 9.91, 8.3], [0.56, 4.39, 8.72]]}}, "density": {"method": "The volume that VASP's r²SCAN+rVV10 gave after the learned potential's quench.", "known_error": "It was about 4% under the measured density in 32 chalcogenide glasses and films.", "g_per_cm3": 3.97}, "thermal_conductivity": {"method": "Calculated by the harmonic theory of Allen and Feldman, in r²SCAN+rVV10 without spin, by our plane-wave PAW DFT code. That relaxed the cell's atoms again at its volume, to 0.003 eV/Å, and found its force constants by perturbation theory, at 300 eV and Γ. They were interpolated to 4×4×4 wavevectors, with the long-ranged forces of the Born charges. A mode's diffusivity sums its couplings to the others by the heat flux, and we gave that sum's delta function a Gaussian's standard deviation of 0.41 meV, which is four spacings of the lower half of the modes. The modes have Bose–Einstein statistics, and the structure is frozen at every temperature. Anharmonicity, the long free paths of sound waves, any electrons' heat and a film's interfaces are left out.", "known_error": "It usually reads low, and it failed its check on changes. For about 35 chalcogenide glasses and films at room temperature, it gave a median of about 0.75 of the measured value, and 0.6 to 1.15 for eight in ten. Most bulk selenides read about 0.7, as did Ge₂Sb₂Te₅, the best-measured film, while one laboratory's films and two Te-rich glasses mostly read high. It followed the changes among bulk Ge–Ga–Se glasses, but among like tellurides it did worse than assuming none. Other temperatures are unchecked, and many such glasses soften or crystallise below 600 K.", "at_300_k_w_per_m_k": 0.126, "along_x_y_and_z_at_300_k_w_per_m_k": [0.157, 0.113, 0.109], "by_temperature_w_per_m_k": {"100 K": 0.108, "150 K": 0.117, "200 K": 0.122, "250 K": 0.125, "300 K": 0.126, "400 K": 0.129, "500 K": 0.13, "600 K": 0.13}}, "dielectric_response": {"method": "Perturbation theory in r²SCAN+rVV10 by our DFT code, on one shifted k-point, with the ions' part from the harmonic modes at Γ. One soft mode can dominate that part in a cell.", "known_error": "These weren't checked against measurements, and defect levels in a quenched cell's gap can inflate them. In 99 chalcogenide cells the electronic constant was a median 6% above that of a method in VASP, and the static one 9%. In this cell, the program warned that the k-points may be too few for this response.", "electronic_dielectric_constant": 7.44, "static_dielectric_constant": 10.2, "mean_born_charges_e": {"Se": -1.36, "Si": 1.79, "Te": -0.87}}, "run_times": ["r²SCAN+rVV10 relaxation, perturbation theory with a field and Allen–Feldman sums in our DFT code (100 atoms): 888 s on 16 vCPUs (AMD EPYC)."]}